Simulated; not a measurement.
{"formula": "TaV4Al3", "space_group": "Pmmm", "property": "magnetocrystalline anisotropy and orbital moments", "method": {"name": "r²SCAN with spin–orbit coupling, in the projected form, by second variation, summed by tetrahedra", "program": "dft", "known_error": "On 20 ferromagnetic metals in our tests, given their measured structures and orders, it had the measured easy direction for 16 and the anisotropy constant within a factor of two for 10, but another order can reverse its sign. r²SCAN has no unique form for spins that can tilt. On 60 random magnets with small cells, in the DFT code but with smearing, older PAW data and coarser k-meshes, the spin–orbit part in its multicollinear form, which we trust less, differed from the projected form's by a median of 21%, and had the other sign for 6. In the projected form, second variation came within 10% of self-consistent runs for 56 of the 58 of those that had both."}, "notes": ["In the calculated order, spins are opposed in all of the V1–V2 pairs at 2.69 Å and in none of the V1–V1 pairs at 3.51 Å. An element's sites are numbered as they come in the structure. The real crystal's pattern can be another.", "The anisotropy is for 0 K, and includes the dipolar energy. We haven't tested the orbital moments against measurements.", "The remaining notes are on the crystal's structure and ground state.", "r²SCAN can give a metal moments that are too large, or that the real one lacks, and can choose the wrong order."], "caution": "Some of these results are doubtful; see the notes after them.", "values": {"anisotropy_constant_MJ_per_m3": 0.11, "anisotropy_energy_meV_per_magnetic_atom": 0.021, "easy_axis": "b", "hard_axis": "c", "direction_is_clear_of_the_k_point_error": false, "orbital_moments_μB": {"spins along b": {"Ta": -0.026, "V1": -0.044, "V2": -0.039}, "spins along a": {"Ta": -0.037, "V1": -0.04, "V2": -0.032}}}, "structure": {"cell": {"a": 3.514, "b": 4.065, "c": 8.364}, "sites": [["Ta", "1a", 0, 0, 0], ["V", "2r", 0, 0.5, 0.2586], ["V", "2s", 0.5, 0, 0.2545], ["Al", "1c", 0, 0, 0.5], ["Al", "1f", 0.5, 0.5, 0], ["Al", "1h", 0.5, 0.5, 0.5]], "relaxed_in": "r²SCAN", "starting_structure": "a calculated one from the Alexandria database"}, "ground_state": {"method": "r²SCAN", "program": "dft", "energy_above_hull_meV_per_atom": null, "magnetic_order": "antiferromagnetic"}, "notes_on_the_results": {"notes": ["Spin–orbit coupling is added to the collinear state by second variation. In r²SCAN the spin moments within atomic spheres are Ta ±0.07, V1 ±1.46, V2 ±1.27 μB.", "The easiest direction comes out as b. Spins along a cost 0.0210 meV per magnetic atom more, and along c, the hardest, 0.1286. The barrier between the first two is K = 0.113 MJ/m³, to within about 0.073 from the k-points and how they are summed. K is too near its error, so which direction is easier isn't settled.", "In meV per magnetic atom, the energy along a less that along b is made of +0.0008 from spin–orbit coupling in second variation with smearing, +0.0272 from removing the smearing and −0.0070 from the dipolar fields between the atoms (without a sample's shape). Half the change in each element's spin–orbit energy is Ta −0.0485, V +0.0446, Al +0.0014. That splits what two elements cause together equally between them, and would add up to the first part if second order were exact. The shares leave out what removing the smearing adds, so they are at best a rough guide to which element causes the anisotropy.", "Orbital moments are means over a site's atoms, projected on orthogonalised (Löwdin) atomic orbitals, in second variation, and positive where parallel to the atom's spin.", "The elements' parts nearly cancel, so second variation may be far off a self-consistent result.", "The dipolar part is summed over the spin density of the run without spin–orbit coupling. It leaves out each atom's field on itself, taking an atom to be all the points that lie nearest to it. With touching spheres as the atoms, it would be −0.0068 meV per magnetic atom, in place of −0.0070.", "In its projected form, r²SCAN sees the spin density only along the direction that is being tested, so a tilt of the spins away from that direction has no exchange field.", "The finest k-mesh has 5,940 points. The directions' energies are summed on it by tetrahedra, which have no smearing but converge more slowly with the k-mesh. The density, the spin and orbital moments and the elements' shares have a Gaussian smearing of 0.1 eV. The PAW data and the cutoff, of 429 eV, are the defaults of the DFT code.", "The remaining notes are on the crystal's structure and ground state.", "The energy above the hull isn't given."]}, "run_times": {"this_property": ["r²SCAN single point (16 atoms, 220 k-points, spin-polarised): 35 s on 8 vCPUs (Intel Xeon).", "NumPy and SciPy, dipolar sum over the spin density: 4 s on 8 vCPUs (Intel Xeon).", "r²SCAN single point with force-theorem magnetic anisotropy, continued from the converged state, 2 runs (16 atoms, 220 k-points, spin-polarised): 4.9 min (1,760-point k-mesh for the non-self-consistent bands) and 8.5 min (5,940-point k-mesh for the non-self-consistent bands) on 8 vCPUs (Intel Xeon).", "Together these used 1.9 vCPU-hours."]}}